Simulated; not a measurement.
{"film": "amorphous In–Zn oxide (In:Zn = 1:2)", "defect": "two H in an oxygen vacancy", "method": "Plane-wave PAW DFT in VASP 6.6.1, with the potentials In_d, Ga_d_GW, Zn, O and H, at 450 eV, in a periodic amorphous cell of about 72 metal atoms, made self-consistent at the one k-point (¼, ¼, ¼). Each run begins with a rough one in PBEsol, which in a charged cell gives a BRMIX warning, as it starts from neutral atoms. Every run is a single point at a structure that r²SCAN relaxed in our DFT code, in a cell that a learned potential had quenched. A defect's structure is a minimum from a search about one site. It needn't be the lowest there, nor its charge the stable one. The cell has one defect for about 100 O, and a uniform background cancels any charge. Its O are matched to the perfect film's by the least movement, which also names any vacant site, and a distance from the defect is from the nearest of that site and its H. r²SCAN and LAK are meta-GGAs, and HSE06 is a screened hybrid. A quadrupole coupling, as NMR sees it, is C_Q = eQV_zz/h, where V_zz is the largest principal value in size of the electric field gradient at the nucleus, with the atoms at rest and no spin. η is that tensor's asymmetry, from 0 to 1, and near 1 the sign of C_Q means little. Q is 2.85783 for ²H, −25.58 for ¹⁷O, 772 for ¹¹⁵In, 107 for ⁷¹Ga and 122 for ⁶⁷Zn, in mb (Pyykkö, Mol. Phys. 116, 1328, 2018), the last good to 8%. The cores are frozen, so their polarisation is left out. The atoms described are any H, any hydroxyl's O, the nearest metal to any H on metal and, where electrons are trapped, the nearby metal or pair of metals whose spheres gain most s electrons in r²SCAN. Beside an H, those must also match the metals that hold the electrons in our DFT code. If that leaves no O or no metal, the most changed one is added, which is that within 4 Å whose 1s level the defect moves most, up or down. In, Ga and Zn count as bonded to O within 2.65, 2.35 and 2.5 Å, and to H within 2.45, 2.2 and 2.25, and H to O within 1.3.", "film's_making": "The film is modelled by 7 cubic, periodic and stoichiometric cells of 156 atoms, with no surface and no hydrogen of their own. A learned potential cooled each from a melt, at 10 K/ps from 1,900 to 700 K, at no pressure. 1 more of this film's cells was dropped for beginning to crystallise. r²SCAN relaxed the cells to zero pressure, though a cube keeps a shear stress of about 1 GPa, and aged them: it put a vacancy (neutral, and +2) or a proton at each O, or a hydride beside each metal atom, relaxed, undid that and relaxed again, and kept any form that was over 0.04 eV lower with no O–O or metal–metal bond. A wider search can still find lower ones. A sputtered or ALD film isn't made so, and its structure may differ.", "known_errors": "Against PySCF's r²SCAN with all electrons in 11 small molecules, the gradients at In, Ga and Zn were on average 10 to 12% too small with the usual potentials, and 2 to 4% with semicore ones, which free the next s and p shells. With either they were about 4% too small at O, and 3% too large at H. In four cells of amorphous InGaZnO₄, semicore potentials raised In's by 10%, Ga's by 9% and Zn's by 4%. No value here is corrected for that. In five defects' cells with the usual potentials, a cutoff of 600 eV or four k-points moved an element's in r²SCAN by under 1% on average. No larger cell was tried, and no second code has repeated a film.", "lab_check": "Against seven measured couplings of Zn, Ga and O in crystalline oxides and hydroxides, r²SCAN's median miss was 20%, which misses our bar of 15%, LAK's 20% and HSE06's 18%. r²SCAN's were 20 to 26% too small at three Ga, 43% at the one Zn, and up to 17% too large at three O. With semicore potentials, which we tried afterwards, its median miss was 18%. We found none at In or H, or in a film.", "series": "Quadrupole couplings: pairs of H in oxygen vacancies in amorphous In–Zn oxide (In:Zn = 1:2)", "cell": {"name": "cell 6, site 146", "atoms_with_no_defect": "In24 Zn48 O84", "side_Å": 12.61, "film's_density_g/cm³": 6.17}, "charge": "+2", "hydrogen_is": "one H on metal and a hydroxyl", "metals_about_the_vacant_site_in_the_perfect_film": "In2Zn2", "atoms_within_4_Å_of_the_defect_or_described_below,_by_their_numbers_in_this_cell,_xyz_in_Å": "the vacant site: -0.25 -0.19 0.52; H 155: 0.00 0.00 0.00; H 156: -4.01 1.60 2.13; O 110: -4.14 2.55 2.02; Zn 60: -1.38 0.20 -0.94; In 19: 1.11 1.60 -0.17; O 102: -4.27 -0.41 3.12; O 128: -2.72 0.74 0.42; Zn 65: -4.98 1.10 4.21; In 15: -2.48 3.01 0.67; In 6: -6.26 2.75 1.58; In 4: -2.41 -0.49 2.12; O 114: -6.12 0.72 0.76; Zn 31: 0.56 -2.46 1.70; Zn 54: -4.54 0.13 -0.24; O 137: -3.63 2.39 4.85; O 136: 1.49 -1.01 2.72; O 115: -1.77 -1.64 -1.66; Zn 71: -0.01 -2.43 -1.65; O 86: 1.64 1.20 -2.14; O 93: -0.56 2.92 -0.23; O 92: -1.46 -2.31 2.26; O 105: 5.95 1.79 3.57; O 75: 3.02 0.73 0.58; O 111: -1.20 0.68 3.42; Zn 69: -5.86 -0.98 2.00; O 103: 0.06 -3.33 0.07; O 73: -1.60 3.69 2.58; O 143: 1.27 2.36 1.80; In 13: -4.48 4.12 4.16; In 14: 0.93 0.82 3.44; O 81: -1.67 0.80 -2.76; O 138: 1.94 -2.10 -1.91; O 82: -5.68 4.71 2.57; In 5: -1.56 2.52 4.56; Zn 55: 3.10 -0.89 1.54; O 109: -4.29 -1.71 0.71; Zn 24: 2.82 -0.36 -2.35; O 98: -5.77 3.92 -0.17; O 117: -3.14 5.14 0.70", "nuclei": [{"nucleus": "²H of atom 155", "is": "an H on metal", "neighbours_(and_how_many_O_each_metal_has)": "Zn at 1.68 Å (3 O), In at 1.95 Å (4 O); nearest O at 2.85 and 2.93 Å", "C_Q_MHz": {"r²SCAN": 0.041, "LAK": 0.043, "HSE06": 0.043}, "η": {"r²SCAN": 0.76, "LAK": 0.75, "HSE06": 0.76}}, {"nucleus": "²H of atom 156", "is": "a hydroxyl's H", "neighbours_(and_how_many_O_each_metal_has)": "nearest O at 0.967 and 2.26 Å; its O has In at 2.18 Å (6 O), In at 2.19 Å (6 O)", "C_Q_MHz": {"r²SCAN": 0.296, "LAK": 0.297, "HSE06": 0.298}, "η": {"r²SCAN": 0.06, "LAK": 0.06, "HSE06": 0.06}}, {"nucleus": "¹⁷O of atom 110", "is": "a hydroxyl's O", "neighbours_(and_how_many_O_each_metal_has)": "In at 2.18 Å (6 O), In at 2.19 Å (6 O); H at 0.967 Å", "from_the_defect_Å": 0.97, "in_the_perfect_film": "In at 2.12 Å (6 O), In at 2.18 Å (6 O), Zn at 2.20 Å (5 O), In at 2.28 Å (5 O)", "moved_from_there_Å": 0.27, "in_the_perfect_film_in_r²SCAN": {"C_Q_MHz": -2.79, "η": 0.79}, "C_Q_MHz": {"r²SCAN": -6.52, "LAK": -6.88, "HSE06": -6.48}, "η": {"r²SCAN": 0.66, "LAK": 0.56, "HSE06": 0.7}}, {"nucleus": "⁶⁷Zn of atom 60", "is": "the nearest metal to an H on metal", "neighbours": "O at 1.94, 1.99 and 2.01 Å; H at 1.68 Å; nearest metal Zn at 2.94 Å", "from_the_defect_Å": 1.68, "in_the_perfect_film": "O at 1.94, 1.95, 1.99 and 2.02 Å; nearest metal Zn at 2.94 Å", "moved_from_there_Å": 0.17, "in_the_perfect_film_in_r²SCAN": {"C_Q_MHz": 21.3, "η": 0.97}, "C_Q_MHz": {"r²SCAN": -15.3, "LAK": -15.7, "HSE06": -15.9}, "η": {"r²SCAN": 0.67, "LAK": 0.69, "HSE06": 0.66}}], "other_atoms_within_4_Å": {"columns": "the atom (and its neighbours), its distance from the defect in Å, C_Q in MHz in the perfect film in r²SCAN, the same here in r²SCAN, LAK and HSE06, and η here in r²SCAN", "rows": ["In 19 (4 O and 1 H, was 5 O) 1.95 -180 269 263 284 0.81", "O 102 (InZn3) 2.26 -2.35 -2.63 -2.51 -2.77 0.72", "O 128 (In2Zn2) 2.30 2.00 -1.55 -1.47 -1.72 0.02", "Zn 65 (4 O, was 5 O) 2.35 11.3 20.5 21.0 21.0 0.79", "In 15 (6 O) 2.54 -148 -142 -139 -150 0.58", "In 6 (6 O) 2.59 -105 -86 -84 -90 0.80", "In 4 (5 O) 2.64 -146 -165 -163 -174 0.20", "O 114 (InZn3) 2.66 2.70 2.57 2.44 2.71 0.97", "Zn 31 (5 O, was 4 O) 2.68 -18.7 -22.7 -23.1 -23.6 0.93", "Zn 54 (4 O) 2.84 15.7 19.4 19.7 19.7 0.40", "O 137 (In2Zn2) 2.86 2.45 3.35 3.09 3.56 0.27", "O 136 (InZn3) 2.92 -2.08 -2.22 2.09 -2.38 0.97", "O 115 (Zn4) 2.93 -3.83 -3.64 -3.50 -3.71 0.74", "Zn 71 (4 O) 2.94 17.4 -16.2 -16.5 -17.1 0.96", "O 86 (InZn2) 2.95 3.56 3.48 3.17 3.67 0.39", "O 93 (In3) 2.98 4.61 4.67 4.27 4.98 0.41", "O 92 (InZn3) 2.99 -3.28 -3.71 -3.47 -3.97 0.46", "O 105 (InZn3) 3.02 2.28 2.27 2.17 2.37 0.71", "O 75 (InZn3) 3.16 -2.12 -2.47 -2.33 -2.62 0.65", "O 111 (In3) 3.17 3.50 4.38 4.05 4.67 0.68", "Zn 69 (5 O) 3.18 -22.3 -20.7 -21.2 -21.5 0.77", "O 103 (InZn3) 3.19 -3.17 -2.94 -2.82 -3.09 0.79", "O 73 (In4) 3.22 2.08 2.02 1.87 2.15 0.21", "O 143 (In3Zn) 3.23 -1.92 -2.10 -1.96 -2.22 0.89", "In 13 (4 O, was 5 O) 3.27 -193 268 266 281 0.74", "In 14 (6 O) 3.30 160 175 174 183 0.78", "O 81 (InZn3) 3.32 -2.67 -2.52 -2.35 -2.67 0.73", "O 138 (InZn3) 3.44 -1.05 -1.02 -1.04 -1.05 0.69", "O 82 (In2Zn2) 3.56 -2.10 -2.65 -2.51 -2.79 0.89", "In 5 (6 O) 3.57 -200 -163 161 -169 0.99", "Zn 55 (4 O) 3.58 24.8 25.3 25.7 25.9 0.69", "O 109 (In2Zn3, was InZn3) 3.62 5.72 3.45 3.24 3.64 0.61", "Zn 24 (4 O) 3.69 15.8 14.6 14.9 -14.9 0.97", "O 98 (In2Zn2) 3.71 2.74 2.76 2.51 2.99 0.56", "O 117 (In2Zn2) 3.92 0.78 0.97 0.89 1.09 0.88"]}, "run_times": ["r²SCAN ground state, with core levels and field gradients, in VASP, 2 runs (156 to 157 atoms): 397 to 793 s each on 16 vCPUs (AMD EPYC, Intel Xeon).", "LAK ground state, with core levels and field gradients, in VASP (157 atoms): 604 s on 16 vCPUs (AMD EPYC).", "HSE06 ground state, with core levels and field gradients, in VASP (157 atoms): 2,078 s on 16 vCPUs (AMD EPYC)."]}